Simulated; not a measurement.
{"formula": "H2SeO4", "space_group": "P2_12_12_1", "property": "spin–orbit splittings at the band edges", "method": {"name": "r²SCAN with spin–orbit coupling", "program": "dft", "known_error": "In our tests on 11 semiconductors with no atom heavier than tellurium, r²SCAN's split-off energies were typically 5% under the measured ones (in Carrier and Wei, arXiv:cond-mat/0403409), while its gaps are usually too narrow, and its spin splittings have had only one test against measurement (Sakano et al., arXiv:1205.3005)."}, "notes": ["The bands, and so the gap, were made self-consistent with spin–orbit coupling, with no atom moved.", "Coordinates of k are in the reciprocal axes of the conventional cell.", "The remaining notes are on the crystal's structure and ground state.", "In a crystal of molecules, the gap in r²SCAN+rVV10 was typically 35 to 45% narrower than by G₀W₀ in our tests."], "structure": {"cell": {"a": 4.568, "b": 8.078, "c": 8.208}, "sites": [["H", "4a", 0.1996, 0.2264, 0.2033], ["H", "4a", 0.2458, 0.5432, 0.0004], ["Se", "4a", 0.1896, 0.9597, 0.1193], ["O", "4a", 0.0344, 0.8748, 0.2746], ["O", "4a", 0.0476, 0.1428, 0.5349], ["O", "4a", 0.0664, 0.5209, 0.5191], ["O", "4a", 0.15, 0.8576, 0.6692]], "relaxed_in": "r²SCAN+rVV10", "starting_structure": "a measured one from the Crystallography Open Database"}, "values": {"r²SCAN_gap_without_the_coupling_eV": 4.36, "r²SCAN_gap_with_the_coupling_eV": 4.36, "valence_top_at": "near k = (0.46, 0, 0)", "conduction_bottom_at": "Γ", "valence_spin_splitting_meV": 2, "conduction_spin_splitting_meV": 0, "conduction_spin_splitting_coefficient_α_eV_Å": "under 0.05"}, "ground_state": {"method": "r²SCAN+rVV10", "program": "dft", "energy_above_hull_meV_per_atom": 19, "magnetic_order": "none"}, "notes_on_the_results": {"notes": ["Without the coupling, neither edge is a threefold level that lies clear of the other bands, so no split-off energy is given.", "Spins at the valence edge: the band's two branches lie 2.1 meV apart. The edge lies 0.057 Å⁻¹ from the zone-boundary point k = (0.5, 0, 0), where time reversal makes them meet, and 3.3 meV higher than the band there. That is more than the splitting, so the edge has been moved by something else, and no linear coefficient describes it.", "Spins at the conduction edge: the band's two branches lie within 1 meV of each other. Near Γ they have no splitting that is linear in k, or one with a coefficient under 0.05 eV Å.", "The remaining notes are on the crystal's structure and ground state.", "Its volume ends 6% smaller than in the measured structure from which it began. The calculation leaves out thermal and zero-point expansion."]}, "run_times": {"this_property": ["r²SCAN single point (28 atoms, 45 k-points): 14 s on 4 vCPUs (AMD EPYC).", "r²SCAN single point (28 atoms, 128 k-points): 14 s on 16 vCPUs (AMD EPYC).", "r²SCAN single point with band energies (28 atoms, 45 k-points, bands at 67 k-points): 13 s on 16 vCPUs (AMD EPYC).", "r²SCAN single point with band energies, 2 runs (28 atoms, 45 k-points): 17 s (bands at 7 k-points) and 21 s (bands at 15 k-points) on 4 vCPUs (AMD EPYC).", "r²SCAN+SOC single point with band energies (28 atoms, 45 k-points, with a search for the band edges over many further k-points): 73 s on 16 vCPUs (AMD EPYC).", "Together these used 30 vCPU-minutes."]}}